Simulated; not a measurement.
{"step": "NH* → H* + N*", "face": "Mo(111)", "about": "Part of a network of reactions for the thermal atomic layer deposition of Mo on itself. The slab was cut from the crystal at rev-vdW-DF2's lattice (a = 3.149 Å), and is 9.7 Å thick, with its lowest 50% of atoms held. In rev-vdW-DF2 its surface energy is 8% above that of the lowest face that was tried, (110). In rev-vdW-DF2's tests of this slab with Cl, CO and an adatom, a finer k-mesh than the energies' moved an energy of adsorption by up to 0.03 eV (1.5%), a wider cell (where the site was the same) by 0.010 eV (0.6%), and more held layers by 0.06 eV (3.7%), where the percentages are of those energies' mean size.", "method": "Plane-wave PAW DFT in our DFT code. rev-vdW-DF2 made the structures and vibrations, from starts that learned potentials proposed, and r²SCAN+rVV10, optB88-vdW and RPBE are single points on those structures. optB88-vdW is close kin to rev-vdW-DF2, so their agreement shows little, and RPBE has no dispersion, so it binds large fragments too weakly. A star marks what is adsorbed. Each fragment is alone in its cell on a clean face, where a film that grows is crowded and rough. Energies are electronic, with no zero-point energy unless they say so. The slab is Mo84, with its lowest 42 atoms held, in a cell of 1.20 nm² by 25 Å, with a dipole correction. Its k-mesh is 2×2 shifted for structures and 3×3 shifted for energies, which are extrapolated from a Gaussian smearing of 0.2 eV. Each energy had a search for lower electronic states. rev-vdW-DF2's also tested for a magnet, and the other methods have spin only where it found one. Wavenumbers are with the slab held still, so by the reduced mass the stretch of a bond to one of its atoms is too low, by up to about half where that atom is much the lighter. Reactants and products are each at their lowest found, and apart, from runs that aren't among those timed here. Atoms count as bonded within 1.22 times the sum of their covalent radii plus 0.1 Å, and hollows of different stacking aren't told apart.", "search": "The learned potential PET-MAD began 18 scans and 40 guesses with the bonds half made, and refined the lowest, which it also tried at 24 other places. Another learned potential climbed from 32 copies of the lowest tops. DFT tried 1 of the lowest paths, and a lower one may exist. Moves between sites and conformers are taken to be faster than the step. One calculator jumped between all these structures, which is the likely cause of any warning on its trajectory's energy.", "known_errors": ["Against 15 barriers of small molecules on Ru, Rh, Ir and NiAl, derived from measurements (three are those of functionals that match molecular beams, one of them RPBE), the mean absolute error was 0.41 eV (46% of the mean size) in rev-vdW-DF2, 0.50 (55%) in r²SCAN+rVV10, 0.35 (39%) in optB88-vdW and 0.16 (18%) in RPBE. On average rev-vdW-DF2 put the 7 from the gas 0.56 eV (77%) too low, the 5 splittings on the surface 0.29 eV (31%) too low and the 3 recombinations 0.28 eV (22%) too high. In rev-vdW-DF2, 29 differences between them of over 0.2 eV (0.87 on average) were 58% off, and 86% had the right sign. So rev-vdW-DF2 missed our pass mark (0.2 eV and 25%, with differences under 50% off and 85% right in sign). RPBE met it. Trends between faces are barely tested. No measured case had a halogen, a precursor or a large ligand, or was on Mo or a silicide.", "A random 162 steps were searched again on PET-MAD alone, about three times as hard and from another seed. In rev-vdW-DF2 its top was over 0.1 eV lower (about 14% of a typical barrier) in 24, and that much higher in 11. Only 10 of the lower ones were converged saddles that lead to the products, and those were at most 0.5 eV lower.", "As a test of the program alone, VASP made r²SCAN+rVV10 single points on the same structures for 1099 steps of smaller fragments without spin. Its barriers differed from our DFT code's by a mean 0.004 eV (0.6% of their mean size), and by at most 0.03."], "outcome": "The top is a saddle that was converged on DFT's forces, with a negative curvature along its mode. DFT relaxations from its two sides gave the structures before and after it. Those could stop at 0.05 eV/Å, so either may be a shelf and no true minimum.", "top_above_the_reactants_eV": {"rev-vdW-DF2": 0.77, "r²SCAN+rVV10": 0.8, "optB88-vdW": 0.84, "RPBE": 0.75, "range": "0.09 eV, 11% of their mean size (0.07 eV without RPBE)"}, "reaction_energy_eV": {"rev-vdW-DF2": -0.36, "r²SCAN+rVV10": -0.41, "optB88-vdW": -0.37, "RPBE": -0.4, "range": "0.05 eV, 13% of their mean size (0.05 eV without RPBE)", "signs": "agree"}, "rates": {"about": "By transition-state theory, at kT/h over the highest in free energy of the top and the two sides, with no tunnelling, diffusion or count of equivalent paths. Where two fragments meet, a constant is per site, and is to be multiplied by both coverages. The adsorbate's atoms vibrate harmonically on a rigid slab, with imaginary modes and those under 50 cm⁻¹ raised to that, which understates the entropy of what is loosely bound.", "°C": [200, 300, 400], "forward": {"rev-vdW-DF2_zero_point_change_to_the_top_eV": -0.18, "rev-vdW-DF2_prefactor_over_the_top_at_300_°C_per_s": "9.8e+12", "log10_rate_constant_per_s": {"rev-vdW-DF2": [6.6, 7.8, 8.6], "r²SCAN+rVV10": [6.4, 7.6, 8.5], "optB88-vdW": [6.0, 7.3, 8.2], "RPBE": [6.9, 8.0, 8.8], "range": [0.9, 0.7, 0.6], "range_without_RPBE": [0.6, 0.5, 0.4]}}, "backward": {"rev-vdW-DF2_zero_point_change_to_the_top_eV": -0.06, "rev-vdW-DF2_prefactor_over_the_top_at_300_°C_per_s": "8.3e+12", "log10_rate_constant_per_s": {"rev-vdW-DF2": [1.4, 3.5, 4.9], "r²SCAN+rVV10": [0.6, 2.8, 4.4], "optB88-vdW": [0.7, 2.8, 4.4], "RPBE": [1.2, 3.3, 4.8], "range": [0.8, 0.7, 0.5], "range_without_RPBE": [0.8, 0.7, 0.5]}}}, "in_rev-vdW-DF2": {"apart": {"NH*": "N to 4 Mo", "H*": "H to 2 Mo", "N*": "N to 4 Mo"}, "along_the_path": {"before": {"eV_against_the_top_on_the_structures_mesh": -0.77, "parting_N1–H2_Å": 1.03, "bonded": "N to 4 Mo"}, "top": {"eV_against_the_top_on_the_structures_mesh": 0.0, "parting_N1–H2_Å": 1.36, "bonded": "N to 4 Mo; H to 2 Mo"}, "after": {"eV_against_the_top_on_the_structures_mesh": -1.19, "parting_N1–H2_Å": 3.14, "bonded": "N to 4 Mo; H to 2 Mo"}}, "at_the_top": {"bonds_to_the_slab_Å": {"N1–Mo(s)": [2.05, 2.1, 2.19, 2.23], "H2–Mo(s)": [2.07, 2.08]}, "own_bonds_Å": {"N1–H2": 1.36}, "bader_charge_e": -1.24, "bader_charges_e": {"N1": -1.26, "H2": 0.02}, "work_function_eV": {"clean": 4.27, "with_it": 4.29}, "d_band_centre_of_the_bonded_atoms_when_clean_eV": -0.17, "largest_move_of_a_slab_atom_Å": 0.19, "wavenumbers_cm-1": "1301i 316 396 481 601 1014", "structure_Å": "N1 0.00 0.00 0.45; H2 1.30 0.39 0.49; Mo(s) 1.11 -0.19 -1.48; Mo(s) -1.64 0.36 -0.73; Mo(s) -0.49 -2.00 0.05; Mo(s) 0.26 2.14 0.04"}}, "run_times": ["a search for a fragment's poses with the learned potential PET-MAD (86 atoms): 74 s on 16 vCPUs (AMD EPYC).", "a search for a step's saddles with the learned potential PET-MAD (86 atoms): 460 s on 16 vCPUs (AMD EPYC).", "rev-vdW-DF2 search for a saddle and its ends in our DFT code, with the learned potential PET-MAD choosing the steps (86 atoms): 638 s on 16 vCPUs (AMD EPYC).", "rev-vdW-DF2 relaxation of a slab in our DFT code (84 atoms): 71 s on 16 vCPUs (Intel Xeon).", "rev-vdW-DF2 single point on a slab in our DFT code, with a search for lower electronic states, 3 runs (84 to 86 atoms): 55 to 929 s each on 16 vCPUs (AMD EPYC, Intel Xeon).", "r²SCAN+rVV10 single point on a slab in our DFT code, with a search for lower electronic states, 2 runs (84 to 86 atoms): 183 to 247 s each on 16 vCPUs (AMD EPYC).", "optB88-vdW single point on a slab in our DFT code, with a search for lower electronic states, 2 runs (84 to 86 atoms): 77 to 81 s each on 16 vCPUs (AMD EPYC, Intel Xeon).", "RPBE single point on a slab in our DFT code, with a search for lower electronic states, 2 runs (84 to 86 atoms): 61 to 168 s each on 16 vCPUs (AMD EPYC, Intel Xeon).", "searches for saddles and their ends with a learned potential, and not DFT (86 atoms): 18 s on one shared H100.", "rev-vdW-DF2 force constants of an adsorbate by finite differences in our DFT code (86 atoms): 1,399 s on 16 vCPUs (Intel Xeon)."]}